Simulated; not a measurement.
{"formula": "C9H6FNO3S", "space_group": "P-1", "property": "refractive index and optical absorption", "method": {"name": "r²SCAN+rVV10 by independent particles, moved to HSE06's gap, without excitons, local fields, phonons or spin–orbit coupling", "program": "dft", "known_error": "In our tests on three crystals of molecules or rare-gas atoms the refractive index was 6 to 9% too high, partly because their relaxed cells are denser than the measured ones."}, "notes": ["Local fields, which are strong in a molecule or a molecular ion, would lower the index most along its bonds, and can halve the birefringence, though they hardly changed a carbonate's.", "The onsets rest on HSE06's gap, which is too narrow in such crystals, and leave out excitons, which lower a real edge and so take back much of that error, or reverse it. In our two tests, that gap lay 0.3 and 0.4 eV above the measured edge of absorption.", "Coordinates of k are in the reciprocal axes of the conventional cell.", "The remaining notes are on the crystal's structure and ground state.", "In a crystal of molecules, the gap in r²SCAN+rVV10 was typically 35 to 45% narrower than by G₀W₀ in our tests."], "structure": {"cell": {"a": 5.508, "b": 7.437, "c": 11.375, "alpha": 72, "beta": 76.8, "gamma": 86.61}, "sites": [["C", "2i", 0.0536, 0.2794, 0.2341], ["C", "2i", 0.0668, 0.2384, 0.4675], ["C", "2i", 0.1006, 0.1673, 0.685], ["C", "2i", 0.1348, 0.7578, 0.2848], ["C", "2i", 0.1704, 0.6884, 0.5017], ["C", "2i", 0.1736, 0.2361, 0.3381], ["C", "2i", 0.2011, 0.1654, 0.5621], ["C", "2i", 0.2351, 0.2482, 0.1406], ["C", "2i", 0.2695, 0.686, 0.3785], ["H", "2i", 0.1368, 0.6806, 0.7685], ["H", "2i", 0.2145, 0.7571, 0.1887], ["H", "2i", 0.2054, 0.1071, 0.7577], ["H", "2i", 0.2772, 0.6327, 0.574], ["H", "2i", 0.3827, 0.1046, 0.54], ["H", "2i", 0.4529, 0.6281, 0.355], ["O", "2i", 0.2588, 0.0709, 0.9729], ["O", "2i", 0.3871, 0.4082, 0.8957], ["O", "2i", 0.4476, 0.1922, 0.1787], ["N", "2i", 0.4073, 0.1863, 0.3052], ["S", "2i", 0.2373, 0.2553, 0.9856], ["F", "2i", 0.0416, 0.6843, 0.0112]], "relaxed_in": "r²SCAN+rVV10", "starting_structure": "a measured one from the Crystallography Open Database"}, "values": {"refractive_index_at_long_wavelengths": 1.8, "electronic_permittivity": 3.22, "refractive_index_at_589_nm": 1.85, "refractive_index_at_589_nm_by_polarisation": {"at 25° from b": 1.57, "at 29° from a": 1.87, "at 29° from c": 2.07}, "birefringence_at_long_wavelengths": 0.436, "birefringence_at_589_nm": 0.503, "abbe_number": 20, "onset_of_direct_absorption_at_1_per_μm_eV": 4.13, "onset_above_band_gap_eV": 0.13, "onset_of_direct_absorption_at_10_per_μm_eV": 4.34, "direct_absorption_at_589_nm_per_μm": 0, "efficiency_of_an_ideal_solar_cell_0.5_μm_thick_by_direct_absorption_percent": 0.0}, "ground_state": {"method": "r²SCAN+rVV10", "program": "dft", "energy_above_hull_meV_per_atom": 385, "magnetic_order": "none"}, "notes_on_the_results": {"notes": ["Every transition is moved up by 0.73 eV, which makes the least direct gap 4.00 eV, as in HSE06. That is also its band gap.", "The transition across r²SCAN+rVV10's least direct gap, at the zone-boundary point k = (0.5, 0.5, 0.5), is forbidden or nearly so: its Kane energy 2|p|²/m is under 0.01 eV. The first transition at that point whose mean Kane energy is 1 eV or more lies 0.46 eV higher.", "Some polarisation reaches 1 per μm at 4.07 eV, and at 4.30 eV all of them do, a spread of 0.23 eV. The first polarisation lies at 25° from b and the last at 42° from a, 71° apart.", "Up to 11 eV, the mean ε₂, smoothed by 0.1 eV, has 6 peaks, of which the lowest in energy and the most prominent are 3.8 at 4.5 eV, 1.8 at 5.0 eV, 5.8 at 5.8 eV and 1.6 at 8.6 eV.", "The remaining notes are on the crystal's structure and ground state.", "Its volume ends 11% smaller and its cell's b ends 7% shorter than in the measured structure from which it began. The calculation leaves out thermal and zero-point expansion."]}, "run_times": {"this_property": ["HSE06 single point with band energies (42 atoms, 18 k-points, bands at 7 k-points): 23 s on 16 vCPUs (AMD EPYC).", "r²SCAN+rVV10 single point with independent-particle optics (42 atoms, 48 k-points, 24-point k-mesh for the optics, 182 bands, k·p interpolation between the k-points): 36 s on 16 vCPUs (AMD EPYC).", "r²SCAN+rVV10 single point with independent-particle optics (42 atoms, 48 k-points, 1 k-point for the optics, 60 empty bands): 23 s on 16 vCPUs (AMD EPYC).", "Together these used 22 vCPU-minutes."]}}